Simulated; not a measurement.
{"formula": "Tl2AcScTe4", "space_group": "P2/m", "property": "spin–orbit splittings at the band edges", "method": {"name": "r²SCAN with spin–orbit coupling", "program": "dft", "known_error": "In our tests on 11 semiconductors with no atom heavier than tellurium, r²SCAN's split-off energies were typically 5% under the measured ones (in Carrier and Wei, arXiv:cond-mat/0403409), while its gaps are usually too narrow, and its spin splittings have had only one test against measurement (Sakano et al., arXiv:1205.3005)."}, "notes": ["The bands, and so the gap, were made self-consistent with spin–orbit coupling, with no atom moved.", "The crystal has an inversion, which with time reversal keeps every level twofold, so no band's spins are split.", "Coordinates of k are in the reciprocal axes of the conventional cell.", "The remaining notes are on the crystal's structure and ground state.", "Without spin–orbit coupling, a narrow gap in r²SCAN+rVV10 of a compound of Sb, Te, Hg or Tl can be too wide as well as too narrow.", "With spin–orbit coupling a gap in r²SCAN+rVV10 is usually too narrow, so it needn't be nearer the real one than the gap without."], "values": {"r²SCAN_gap_without_the_coupling_eV": 0.56, "r²SCAN_gap_with_the_coupling_eV": 0.43, "valence_top_at": "zone-boundary point k = (0, 0, 0.5)", "conduction_bottom_at": "zone-boundary point k = (0.5, 0.5, 0)", "valence_spin_splitting_meV": 0, "valence_spin_splitting_coefficient_α_eV_Å": 0, "conduction_spin_splitting_meV": 0, "conduction_spin_splitting_coefficient_α_eV_Å": 0}, "structure": {"cell": {"a": 7.86, "b": 4.499, "c": 8.428, "beta": 107.6}, "sites": [["Tl", "1a", 0, 0, 0], ["Tl", "1e", 0.5, 0.5, 0], ["Sc", "1f", 0, 0.5, 0.5], ["Ac", "1g", 0.5, 0, 0.5], ["Te", "2m", 0.211, 0, 0.7104], ["Te", "2n", 0.2304, 0.5, 0.2756]], "relaxed_in": "r²SCAN+rVV10", "starting_structure": "a calculated one from the Alexandria database"}, "ground_state": {"method": "r²SCAN+rVV10", "program": "dft", "energy_above_hull_meV_per_atom": 57, "magnetic_order": "none"}, "notes_on_the_results": {"notes": ["Without the coupling, neither edge is a threefold level that lies clear of the other bands, so no split-off energy is given."]}, "run_times": {"this_property": ["r²SCAN single point, 2 runs (8 atoms): 22 s (32 k-points) and 56 s (140 k-points) on 4 vCPUs (Intel Xeon).", "r²SCAN single point with band energies (8 atoms, 80 k-points, bands at 138 k-points): 20 s on 16 vCPUs (Intel Xeon).", "r²SCAN single point with band energies (8 atoms, 80 k-points, bands at 21 k-points): 45 s on 4 vCPUs (Intel Xeon).", "r²SCAN+SOC single point with band energies (8 atoms, 54 k-points, with a search for the band edges over many further k-points): 7.8 min on 16 vCPUs (Intel Xeon).", "Together these used 2.3 vCPU-hours."]}}